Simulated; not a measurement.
{"formula": "Cs2AgSbI6", "space_group": "Fm-3m", "property": "Mössbauer parameters", "of": {"nucleus": "121Sb"}, "method": {"name": "r²SCAN+rVV10", "program": "dft", "known_error": "In our tests its isomer shifts missed 16 measured ones by 0.5 mm/s on average, and its quadrupole couplings missed 83 measured ones of various elements, three of them Sb's, by 10% in the median."}, "notes": ["The parameters are for atoms at rest. Velocities are for the γ ray of 37.13 keV.", "The isomer shift is against InSb, from the density at the nucleus by a straight line that is fitted to the measured shifts of 16 sites. In our tests that line put InSb itself at +0.47 mm/s, and not at zero. How well it ranks similar crystals hasn't been tested.", "The values leave out spin–orbit coupling.", "The remaining notes are on the crystal's structure and ground state.", "r²SCAN+rVV10 puts Cu's and Ag's filled d levels too high, so such a compound's gap is typically 1 to 2 eV too narrow, and can close."], "values": {"sites": {"Sb": {"isomer_shift_mm_per_s": -7.81, "quadrupole_coupling_mm_per_s": 0}}}, "structure": {"cell": {"a": 11.904}, "sites": [["Cs", "8c", 0.25, 0.25, 0.25], ["Ag", "4a", 0, 0, 0], ["Sb", "4b", 0.5, 0.5, 0.5], ["I", "24e", 0.2481, 0, 0]], "relaxed_in": "r²SCAN+rVV10", "starting_structure": "a calculated one from the Materials Project"}, "ground_state": {"method": "r²SCAN+rVV10", "program": "dft", "energy_above_hull_meV_per_atom": 14, "magnetic_order": "none"}, "notes_on_the_results": {"notes": ["By Löwdin's projections, Sb's valence shell holds 1.96 s and 2.45 p electrons. These counts move charge from anions to cations, so they compare only between sites with like neighbours, and to about 0.03 electron. In a few test crystals an s electron was worth about −19 mm/s of shift, and a p electron +1."]}, "run_times": {"this_property": ["r²SCAN+rVV10 single point with electric field gradients (10 atoms, 5×5×5 k-mesh): 28 s on 4 vCPUs (Intel Xeon).", "r²SCAN+rVV10 single point (10 atoms, 5×5×5 k-mesh): 30 s on 4 vCPUs (Intel Xeon).", "Together these used 3.9 vCPU-minutes."]}}